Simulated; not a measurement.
{"formula": "NiSi", "space_group": "Pnma", "property": "relaxed structure and ground state", "method": {"name": "PBE0", "program": "dft", "in_general": "The crystal is relaxed with density functional theory in a plane-wave PAW code, using PBE0, a hybrid functional with a quarter of exact exchange, with spin. DFT starts from a learned potential's guess (PET-MAD or PET-OMat) where that lies near the starting structure, and from the starting structure too where the guess goes far. A few collinear magnetic orders are tried wherever a moment survives, and the relaxation keeps the starting symmetry unless such an order lowers it. All this is at 0 K, for perfectly ordered crystals, without zero-point energy, spin–orbit coupling, a Hubbard U or long-range dispersion forces. Here r²SCAN relaxes each crystal first and searches its magnetic orders. PBE0 then relaxes it again on a coarser k-mesh, and its energy is corrected to the usual mesh by the change that r²SCAN shows between the two. In HSE06, where we tested it, that leaves an error of about 2 meV per atom in an insulator, and up to 20 in a metal. Where both functionals give a crystal no moments and a gap of over 0.15 eV, and r²SCAN shows that the coarser mesh displaces its structure, that is corrected in the same way.", "caveats": ["Elemental Ni's magnetic order and energy are in doubt, since its d orbitals have several states. In our tests in HSE06, a ferromagnet of lower symmetry lay 0.05 eV per atom below the cubic one that was compared."]}, "notes": ["PBE0 began from r²SCAN's result, and ran on a coarser k-mesh. Its energy is corrected to the usual mesh by the change that r²SCAN shows between the two, which in a metal leaves it uncertain by 5 to 20 meV per atom.", "Elemental Ni's magnetic order and energy are in doubt, since its d orbitals have several states. In our tests in HSE06, a ferromagnet of lower symmetry lay 0.05 eV per atom below the cubic one that was compared."], "values": {"volume_Å3_per_atom": 11.76, "density_g_per_cm3": 6.13, "formation_energy_eV_per_atom": -0.524, "band_gap_eV": 0.0, "magnetic_order": "none"}, "structure": {"cell": {"a": 5.094, "b": 3.353, "c": 5.506}, "sites": [["Ni", "4c", 0.008, 0.25, 0.1869], ["Si", "4c", 0.1794, 0.25, 0.5873]], "relaxed_in": "PBE0", "starting_structure": "a measured one from the Crystallography Open Database", "before_relaxation": {"space_group": "Pnma", "cell": {"a": 5.173, "b": 3.338, "c": 5.605}, "sites": [["Ni", "4c", 0.0078, 0.25, 0.1875], ["Si", "4c", 0.1787, 0.25, 0.5825]]}}, "measured": ["Measured at an unlisted temperature: a = 5.173 Å, b = 3.338 Å and c = 5.605 Å (Lord et al., Journal of Applied Crystallography, 2015; COD 2300558). The relaxed volume is 2.8% smaller. In the measured cell, the relaxed fractional coordinates put every atom within 0.03 Å of its measured place."], "notes_on_the_results": {"notes": ["Relaxed NiSi: space group Pnma, 8 atoms in the primitive cell, 11.76 Å³ per atom, 6.13 g/cm³", "Neighbours: Ni has 6 Si at 2.25 to 2.38 Å and 4 Ni (2 at 2.64 and 2 at 2.66 Å). Si has 6 Ni at 2.25 to 2.38 Å and 2 Si at 2.66 Å.", "Formation energy: −0.524 eV per atom, from fcc Ni (space group Fm-3m, antiferromagnetic in the lowest state that our search found in PBE0, unlike the real metal) and Si (space group Fd-3m).", "Magnetism: no moments. No lower state with moments came from a search in r²SCAN, or from a start with high spins in PBE0.", "r²SCAN had relaxed the crystal to 11.89 Å³ per atom.", "Band gap (PBE0): none, so it is a metal."]}, "run_times": {"this_calculation": ["r²SCAN single point, 7 runs (8 atoms): from 3 s (128 k-points) to 8 s (924 k-points) on 4 vCPUs (AMD EPYC), summing to 40 s.", "r²SCAN relaxation (8 atoms, 400 k-points, 8 steps): 22 s on 16 vCPUs (AMD EPYC).", "PBE0 single point, 3 runs (8 atoms, 128 k-points): from 24 s to 71 s (spin-polarised) on 16 vCPUs (AMD EPYC), summing to 2.7 min.", "PBE0 relaxation (8 atoms, 128 k-points, 6 steps): 2.1 min on 16 vCPUs (AMD EPYC).", "Together these used 86 vCPU-minutes."]}}